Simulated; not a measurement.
{"formula": "Co4AlS8", "space_group": "F-43m", "property": "relaxed structure and formation energy", "method": {"name": "r²SCAN", "program": "dft", "known_error": "On magnetic metals in our tests, it missed measured formation enthalpies by 0.08 eV per atom and volumes by 2% on average. Its competing phases and elements may have used any of our builds. Put on one zero, their energies agreed within 0.13 meV per atom in nine of ten, but about one magnetic run in fifty ended in another state."}, "notes": ["The hull is built from a list of measured and predicted phases of these elements, in the same method. Most of those were relaxed by a learned potential and then loosely by DFT, which in a few left the potential's cell as it was.", "In our tests the cohesive energies of 22 transition metals missed by 0.4 eV per atom on average, and a compound carries its elements' errors in proportion.", "The states at the Fermi level are averaged over about 0.1 eV.", "A label such as S1 counts that element's sites, in the structure's order.", "The formation energy is relative to ferromagnetic fcc Co (lower in r²SCAN than its usual form), fcc Al and orthorhombic S₈.", "Our list of phases has no other structure of this formula, so none was compared."], "caution": "Some of these results are doubtful; see the notes after them.", "values": {"formation_energy_eV_per_atom": -0.585, "energy_above_hull_meV_per_atom": 59, "cohesive_energy_eV_per_atom": 4.13, "band_gap_eV": 0.0, "states_at_fermi_level_per_eV_per_atom": 0.71, "unenhanced_sommerfeld_coefficient_mJ_per_K2_per_mol_of_atoms": 1.67, "density_g_per_cm3": 3.98, "volume_Å3_per_atom": 16.65, "magnetic_order": "ferromagnetic", "kind_of_order_is_decided_in_this_method": true, "net_moment_μB_per_formula_unit": 0.99, "dimensions_of_bonding": 3, "is_polar": false, "nearest_neighbours_Å": {"Co–S": 2.21, "Al–S": 2.26}, "neighbours": {"Co": "6 S (3 at 2.21 and 3 at 2.32 Å) [CoS₆ octahedron, angles 82 to 97°]", "Al": "4 S at 2.26 Å [AlS₄ tetrahedron]", "S1": "1 Al at 2.26 Å and 3 Co at 2.32 Å", "S2": "3 Co at 2.21 Å"}, "shortest_distances_of_other_pairs_Å": {"Co–Co": 3.25, "Co–Al": 3.96}, "lowest_mixture_of_other_formulas": [{"formula": "CoS2", "space_group": "Pa-3", "share_of_atoms": 0.404, "formation_energy_eV_per_atom": -0.46, "structure_is_from": "the Materials Project"}, {"formula": "Co3S4", "space_group": "Fd-3m", "share_of_atoms": 0.404, "formation_energy_eV_per_atom": -0.541, "structure_is_from": "the Materials Project"}, {"formula": "Al2S3", "space_group": "I4_1/amd", "share_of_atoms": 0.192, "formation_energy_eV_per_atom": -1.244, "structure_is_from": "the Materials Project"}], "energy_above_that_mixture_meV_per_atom": 59}, "structure": {"cell": {"a": 9.532}, "sites": [["Co", "16e", 0.3793, 0.3793, 0.3793], ["Al", "4a", 0, 0, 0], ["S", "16e", 0.1369, 0.1369, 0.1369], ["S", "16e", 0.6104, 0.6104, 0.6104]], "relaxed_in": "r²SCAN", "before_relaxation": {"source": "a guess, made by putting other elements into a structure that a learned potential had relaxed, and scaling its cell", "space_group": "F-43m", "cell": {"a": 9.588}, "sites": [["Co", "16e", 0.3854, 0.3854, 0.3854], ["Al", "4a", 0, 0, 0], ["S", "16e", 0.1373, 0.1373, 0.1373], ["S", "16e", 0.6186, 0.6186, 0.6186]]}}, "notes_on_the_results": {"notes": ["DFT reaches this structure both by itself and after a learned potential has taken the relaxation's first steps. No distortion of lower symmetry was looked for, except any that an order of spins or orbitals brings, so the crystal may be unstable against one.", "Through its 6 S, Co shares edges with 6 Co, and corners with 3 Al. Through its 4 S, Al shares corners with 12 Co.", "DFT often gives a metal weak moments that the real one lacks, so this one's may not be real.", "Its Fermi level lies less than 0.1 eV below a gap of about 0.9 eV, with 1 hole between them for every 13 atoms."]}, "run_times": {"relaxation_and_ground_state": ["The learned potential PET-OMat, first guess at the structure, which DFT may not use (13 atoms): 9 s on 4 vCPUs (AMD EPYC).", "r²SCAN single point, 7 runs (13 atoms): from 8 s (6×6×6 k-mesh, light settings) to 26 s (432 k-points, spin-polarised) on 4 vCPUs (AMD EPYC), summing to 1.9 min.", "r²SCAN single point, 8 runs (spin-polarised, light settings): from 15 s (13 atoms, 6×6×6 k-mesh) to 26 s (26 atoms, 108 k-points) on 16 vCPUs (AMD EPYC), summing to 2.8 min.", "r²SCAN relaxation (13 atoms, 6×6×6 k-mesh, spin-polarised, 5 steps): 17 s on 16 vCPUs (AMD EPYC).", "r²SCAN relaxation (13 atoms, 4×4×4 k-mesh, spin-polarised, 5 steps): 21 s on 4 vCPUs (AMD EPYC).", "r²SCAN single point with band energies, 2 runs (13 atoms, 432 k-points, spin-polarised): 14 s (bands at 13 k-points) and 15 s (bands at 45 k-points) on 16 vCPUs (AMD EPYC).", "Together these used 66 vCPU-minutes."]}}